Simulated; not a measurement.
{"material": "amorphous SiO₂/largely crystalline HfO₂ with an oxide layer of 75% Mo and 25% Tc", "family": "dipole layers between amorphous silica and largely crystalline hafnia", "design": {"dopant": "Tc", "codopant": "Mo", "share": 75}, "added_cations_1e14_per_cm2": {"Mo": 5.44, "Tc": 1.81}, "method": "Learned potentials made this structure. NEP89 quenched the two films, and PET-MAD relaxed them, and then, with every mass set to 25 u, melted the middle of the stack at 5000 K, held it at 3200 K for 4.5 ps, cooled it to 1400 K in 9 ps and then to 100 K, and relaxed it. r²SCAN at 500 eV (PAW, Γ point, dipole correction) then relaxed it for up to 12 steps, towards 0.12 eV/Å. Atoms tagged 0 stayed where the potentials put them, and those tagged 2 moved as one body. The undoped stacks' and crystalline oxides' values were calculated beforehand in the DFT code, with the same PAW files. A threshold shift is the vacuum step of a blank, which is the same stack with a layer of HfO₂, less this stack's. In trials with Tc alone, no chain of bonds joined the silica to the hafnia in 8 of 11 cells. The shift of such a cell is that of two separate faces with the oxide between them, and not of a bonded gate stack.", "check_against_measurements": "This method missed its check: for six elements, differences between mean shifts were 0.32 V off, where 0.25 was allowed and predicting no change gives 0.44. That supports a large change's direction, and not its size. The other quantities are unchecked. No measured shift was compared for Mo. No measured shift was compared for Tc.", "limits": "There is no silicon channel, gate metal or fixed charge, and the layer was put at the interface by hand. The potentials have no explicit long-range electrostatics. PET-MAD's energies favour large dipoles more than r²SCAN's do, so it probably exaggerates differences between layers. The slab's free faces can set its gap. The melt's height is fixed by an assumed volume for each oxide, which the added thickness mostly repeats.", "note": "This is one small glass. Its step scatters from glass to glass by 0.6 to 1.2 V, depending on the layer, so only the mean of many is a prediction. A state's shares are as the DFT code divides it among the atoms, and another division would give other shares.", "zero_of_the_shifts": "The blank only adds HfO₂ to HfO₂, which should shift nothing, yet its vacuum step lies 0.26 ± 0.05 V from that of the stack with no layer, for an unknown cause. So the zero of these shifts is unsure by about that much, and those from the blank were mostly more negative than the measured ones.", "r2SCAN": {"vacuum_step_hafnia_less_silica_eV": -2.065, "slab_gap_eV": 2.315, "highest_filled_state_shares": {"O": 0.97, "Si": 0.0, "Hf": 0.0, "Tc": 0.0, "Mo": 0.02}, "lowest_empty_state_shares": {"O": 0.48, "Si": 0.02, "Hf": 0.0, "Tc": 0.49, "Mo": 0.01}, "threshold_shift_V": 1.066, "largest_force_left_eV_per_angstrom": 0.113, "dopants": {"Mo": {"effective_coordination_number": 3.81, "oxygen_bond_angstrom": 1.78, "share_of_its_oxygens_on_Si": 0.21, "share_of_its_oxygens_on_Hf": 0.33}, "Tc": {"effective_coordination_number": 4.06, "oxygen_bond_angstrom": 1.73, "share_of_its_oxygens_on_Si": 0.33, "share_of_its_oxygens_on_Hf": 0.11}}, "Si_O_Si_bridges": 44, "oxygens_on_one_Si": 8, "O_O_bonds": 0}, "structure_from_the_learned_potentials": {"cell_angstrom": [10.5, 10.5, 31.0], "elements": "O O Si Si Si Si O Si O O O Si O O O O O O O O Si Si Si Si O O O O O O O Si O O O O O O Si O Si O O O Si Si Si Si O O Si Si Si O O O Si O O O O O O Si Si Si O O O O O O Hf O O O Hf O Hf O O Hf Hf O Hf O O O O Hf O Hf Hf O O O O O O O O O O O O O O O O Hf O O Hf Hf O Hf O O O O Hf Hf Hf O Hf Hf Hf Hf O O O O O O Hf O O O O Hf Hf O O Hf Tc O O O O Mo O O O O O O Tc O O O O Mo O O O O Mo O O O O Mo Mo Mo O O O", "tags": "010000111110011101010010010000100010011011011011111011111011000100110000112111222221222122211122112221212111111212222112121212211211222112112121111111111111111111111111111111111", "positions_angstrom": [[1.488, 1.186, 6.814], [3.716, 1.172, 10.156], [5.208, 3.607, 6.158], [2.001, 6.512, 8.379], [0.108, 1.765, 7.508], [2.524, 10.424, 6.588], [0.379, 3.625, 10.907], [7.992, 1.001, 11.852], [3.058, 9.82, 12.078], [1.658, 9.382, 14.511], [6.907, 2.218, 11.793], [10.142, 4.735, 7.808], [2.964, 9.984, 8.107], [7.09, 8.079, 10.324], [4.824, 9.396, 9.865], [7.793, 0.242, 13.268], [0.076, 7.246, 5.014], [9.88, 9.945, 15.763], [6.92, 10.474, 6.026], [5.875, 9.322, 12.361], [5.449, 0.636, 6.36], [6.545, 5.991, 6.299], [4.611, 5.597, 11.353], [3.738, 6.014, 6.023], [5.057, 3.62, 7.774], [6.664, 3.833, 9.751], [7.717, 6.801, 5.543], [5.443, 2.107, 5.681], [2.614, 6.814, 5.19], [1.752, 9.341, 5.656], [1.806, 7.263, 9.807], [5.653, 4.68, 8.837], [9.348, 0.839, 6.999], [1.266, 7.563, 7.382], [7.914, 10.474, 10.599], [9.539, 5.99, 6.988], [3.376, 6.123, 7.608], [4.876, 7.178, 11.392], [9.696, 4.724, 10.68], [9.103, 8.836, 6.129], [5.647, 8.531, 10.962], [0.089, 1.684, 9.12], [10.342, 3.314, 7.028], [9.447, 1.646, 11.653], [6.945, 3.774, 11.342], [9.23, 7.217, 5.943], [2.928, 0.848, 11.556], [6.782, 9.529, 13.699], [4.483, 5.228, 9.785], [9.221, 4.563, 9.126], [0.18, 2.03, 10.708], [4.172, 0.146, 8.985], [2.5, 5.354, 13.456], [8.412, 4.399, 11.592], [10.254, 6.184, 11.049], [1.7, 6.738, 13.578], [0.42, 7.603, 10.656], [7.96, 9.428, 8.223], [1.394, 1.166, 11.267], [9.741, 8.499, 9.942], [6.523, 4.466, 5.732], [3.907, 4.44, 5.595], [3.986, 0.092, 5.84], [8.227, 9.11, 9.78], [1.427, 7.761, 5.766], [8.323, 10.082, 6.797], [5.779, 4.685, 12.03], [3.179, 5.254, 12.0], [5.176, 6.732, 5.832], [1.083, 5.178, 8.419], [6.45, 5.825, 7.95], [5.37, 0.556, 7.98], [7.55, 6.963, 21.83], [7.889, 5.562, 16.788], [7.535, 4.223, 24.164], [9.318, 5.623, 22.34], [4.07, 1.686, 21.805], [2.295, 8.191, 22.22], [7.536, 8.004, 25.542], [0.54, 6.757, 23.961], [4.036, 4.229, 24.173], [5.786, 5.34, 24.447], [4.034, 8.007, 25.548], [0.632, 0.484, 20.418], [5.786, 0.095, 24.455], [0.536, 4.228, 24.173], [9.285, 1.458, 25.935], [9.274, 8.172, 22.169], [2.285, 1.463, 25.943], [4.035, 2.759, 25.566], [5.786, 1.46, 25.933], [0.461, 7.054, 21.883], [5.938, 9.64, 20.332], [9.012, 2.952, 21.566], [2.286, 9.155, 25.979], [2.286, 3.907, 25.986], [7.703, 8.237, 14.062], [0.558, 8.456, 20.371], [9.282, 3.903, 25.984], [0.538, 9.482, 24.163], [4.028, 1.51, 23.98], [5.77, 5.645, 22.302], [2.284, 6.713, 25.926], [2.129, 5.303, 18.857], [7.534, 1.505, 23.978], [0.582, 3.439, 20.472], [5.672, 4.12, 16.012], [2.216, 5.622, 22.157], [5.668, 8.155, 21.749], [3.419, 6.667, 18.546], [5.808, 0.364, 22.295], [4.024, 6.758, 23.962], [5.738, 4.368, 20.476], [0.538, 8.005, 25.547], [5.788, 9.151, 25.974], [2.286, 0.101, 24.46], [7.536, 9.478, 24.156], [3.488, 8.137, 19.952], [7.55, 0.421, 20.307], [4.034, 9.482, 24.163], [0.545, 1.844, 21.844], [0.535, 2.758, 25.567], [3.998, 7.058, 21.876], [9.287, 6.708, 25.915], [7.52, 1.6, 21.919], [9.286, 5.339, 24.447], [2.285, 5.345, 24.451], [2.225, 9.622, 20.759], [7.663, 8.369, 20.3], [5.789, 3.905, 25.985], [0.755, 1.397, 14.241], [9.033, 4.015, 18.8], [5.784, 6.711, 25.913], [0.537, 1.51, 23.98], [7.536, 2.756, 25.563], [7.516, 0.287, 16.854], [9.305, 0.423, 22.303], [9.284, 9.148, 25.973], [5.041, 5.718, 17.863], [9.33, 9.593, 20.622], [9.287, 0.095, 24.456], [4.031, 0.204, 20.413], [7.534, 6.752, 23.959], [2.42, 4.316, 20.582], [8.778, 9.659, 16.981], [2.847, 2.389, 15.671], [2.338, 2.812, 22.089], [5.857, 6.918, 15.454], [3.345, 1.802, 12.818], [4.682, 5.812, 15.98], [5.963, 2.883, 21.806], [6.511, 3.535, 18.809], [4.027, 3.145, 20.275], [0.916, 8.44, 11.933], [4.183, 5.712, 20.343], [5.843, 9.894, 14.98], [2.306, 8.526, 13.26], [7.605, 5.378, 20.486], [8.092, 2.772, 16.468], [10.478, 5.917, 20.179], [3.587, 9.62, 16.732], [2.116, 2.376, 14.154], [2.309, 0.374, 22.36], [9.546, 9.798, 18.551], [3.244, 6.799, 16.517], [1.512, 4.096, 13.703], [9.408, 4.499, 20.377], [8.083, 8.088, 16.81], [5.048, 1.356, 17.081], [5.738, 9.378, 18.369], [3.736, 5.162, 14.512], [7.133, 3.97, 17.128], [5.184, 10.206, 16.767], [8.218, 6.699, 15.088], [9.898, 6.784, 15.118], [7.85, 5.392, 14.091], [3.833, 8.043, 13.773]]}, "structure_after_r2SCAN": {"cell_angstrom": [10.5, 10.5, 31.0], "elements": "O O Si Si Si Si O Si O O O Si O O O O O O O O Si Si Si Si O O O O O O O Si O O O O O O Si O Si O O O Si Si Si Si O O Si Si Si O O O Si O O O O O O Si Si Si O O O O O O Hf O O O Hf O Hf O O Hf Hf O Hf O O O O Hf O Hf Hf O O O O O O O O O O O O O O O O Hf O O Hf Hf O Hf O O O O Hf Hf Hf O Hf Hf Hf Hf O O O O O O Hf O O O O Hf Hf O O Hf Tc O O O O Mo O O O O O O Tc O O O O Mo O O O O Mo O O O O Mo Mo Mo O O O", "tags": "010000111110011101010010010000100010011011011011111011111011000100110000112111222221222122211122112221212111111212222112121212211211222112112121111111111111111111111111111111111", "positions_angstrom": [[1.488, 1.186, 6.814], [3.743, 1.227, 10.116], [5.208, 3.607, 6.158], [2.001, 6.512, 8.379], [0.108, 1.765, 7.508], [2.524, 10.424, 6.588], [0.407, 3.727, 10.892], [8.045, 1.088, 11.815], [3.099, 9.964, 12.074], [1.686, 9.549, 14.462], [6.94, 2.282, 11.796], [10.142, 4.735, 7.808], [2.964, 9.984, 8.107], [7.147, 8.158, 10.377], [4.842, 9.431, 9.892], [7.883, 0.332, 13.231], [0.076, 7.246, 5.014], [10.054, 10.231, 15.829], [6.92, 10.474, 6.026], [5.907, 9.417, 12.387], [5.449, 0.636, 6.36], [6.545, 5.991, 6.299], [4.654, 5.666, 11.358], [3.738, 6.014, 6.023], [5.057, 3.62, 7.774], [6.674, 3.857, 9.758], [7.717, 6.801, 5.543], [5.443, 2.107, 5.681], [2.614, 6.814, 5.19], [1.752, 9.341, 5.656], [1.821, 7.284, 9.798], [5.653, 4.68, 8.837], [9.348, 0.839, 6.999], [1.266, 7.563, 7.382], [7.955, 10.568, 10.559], [9.539, 5.99, 6.988], [3.376, 6.123, 7.608], [4.937, 7.242, 11.412], [9.706, 4.805, 10.675], [9.103, 8.836, 6.129], [5.695, 8.602, 10.992], [0.122, 1.724, 9.122], [10.342, 3.314, 7.028], [9.489, 1.742, 11.622], [6.969, 3.836, 11.346], [9.23, 7.217, 5.943], [2.986, 0.991, 11.543], [6.86, 9.652, 13.689], [4.507, 5.266, 9.799], [9.22, 4.603, 9.13], [0.227, 2.131, 10.692], [4.172, 0.146, 8.985], [2.562, 5.514, 13.487], [8.426, 4.481, 11.595], [10.244, 6.276, 11.035], [1.747, 6.889, 13.602], [0.448, 7.674, 10.64], [7.96, 9.428, 8.223], [1.45, 1.315, 11.289], [9.786, 8.592, 9.932], [6.523, 4.466, 5.732], [3.907, 4.44, 5.595], [3.986, 0.092, 5.84], [8.264, 9.179, 9.781], [1.427, 7.761, 5.766], [8.323, 10.082, 6.797], [5.811, 4.749, 12.039], [3.225, 5.369, 12.029], [5.176, 6.732, 5.832], [1.083, 5.178, 8.419], [6.45, 5.825, 7.95], [5.37, 0.556, 7.98], [7.684, 7.327, 21.876], [7.956, 5.857, 16.856], [7.684, 4.615, 24.213], [9.464, 5.999, 22.388], [4.216, 2.049, 21.851], [2.444, 8.572, 22.278], [7.684, 8.396, 25.592], [0.689, 7.149, 24.01], [4.184, 4.621, 24.222], [5.935, 5.732, 24.496], [4.182, 8.399, 25.597], [0.768, 0.85, 20.463], [5.934, 0.488, 24.504], [0.684, 4.62, 24.222], [9.434, 1.85, 25.984], [9.416, 8.545, 22.214], [2.433, 1.855, 25.992], [4.184, 3.151, 25.616], [5.934, 1.852, 25.982], [0.61, 7.426, 21.932], [6.09, 10.002, 20.374], [9.14, 3.33, 21.601], [2.434, 9.547, 26.028], [2.434, 4.3, 26.035], [7.787, 8.358, 14.023], [0.702, 8.82, 20.432], [9.43, 4.295, 26.034], [0.687, 9.874, 24.212], [4.176, 1.902, 24.029], [5.913, 6.021, 22.354], [2.432, 7.105, 25.975], [2.278, 5.626, 18.908], [7.682, 1.897, 24.027], [0.722, 3.804, 20.547], [5.741, 4.376, 16.069], [2.359, 5.999, 22.21], [5.802, 8.524, 21.79], [3.558, 6.988, 18.574], [5.961, 0.736, 22.347], [4.172, 7.15, 24.011], [5.874, 4.722, 20.527], [0.686, 8.397, 25.596], [5.936, 9.543, 26.024], [2.434, 0.493, 24.509], [7.684, 9.87, 24.205], [3.604, 8.47, 19.995], [7.699, 0.777, 20.357], [4.182, 9.874, 24.212], [0.685, 2.206, 21.886], [0.684, 3.15, 25.616], [4.136, 7.425, 21.914], [9.435, 7.1, 25.964], [7.669, 1.967, 21.967], [9.434, 5.731, 24.496], [2.434, 5.737, 24.5], [2.37, 9.983, 20.799], [7.802, 8.715, 20.351], [5.937, 4.297, 26.034], [0.839, 1.561, 14.206], [9.191, 4.396, 18.841], [5.932, 7.103, 25.962], [0.686, 1.902, 24.029], [7.684, 3.148, 25.612], [7.668, 0.581, 16.882], [9.453, 0.801, 22.354], [9.433, 9.54, 26.022], [5.159, 6.005, 17.904], [9.47, 9.95, 20.67], [9.436, 0.487, 24.505], [4.186, 0.558, 20.469], [7.682, 7.144, 24.008], [2.558, 4.67, 20.642], [8.916, 9.94, 17.007], [2.933, 2.503, 15.65], [2.487, 3.177, 22.15], [5.944, 7.16, 15.464], [3.445, 1.962, 12.773], [4.764, 6.062, 15.997], [6.113, 3.249, 21.853], [6.649, 3.832, 18.893], [4.168, 3.496, 20.334], [0.969, 8.53, 11.908], [4.324, 6.062, 20.398], [6.009, 10.071, 15.01], [2.349, 8.675, 13.232], [7.745, 5.727, 20.546], [8.184, 3.085, 16.548], [10.637, 6.279, 20.228], [3.746, 9.904, 16.731], [2.211, 2.519, 14.129], [2.449, 0.748, 22.401], [9.665, 10.052, 18.59], [3.356, 7.078, 16.566], [1.592, 4.252, 13.754], [9.546, 4.874, 20.421], [8.195, 8.392, 16.781], [5.205, 1.647, 16.998], [5.871, 9.718, 18.418], [3.805, 5.404, 14.546], [7.198, 4.266, 17.191], [5.343, 10.483, 16.767], [8.288, 6.881, 15.11], [9.966, 6.949, 15.146], [7.915, 5.538, 14.162], [3.864, 8.208, 13.786]]}, "run_times": ["melt and quench of 2 cells with the learned potential PET-MAD, 64 runs (177 atoms): 2,484 to 8,202 s each on 4 vCPUs (AMD EPYC, Intel Xeon).", "r²SCAN relaxation, 128 runs (177 atoms): 149 to 1,150 s each on 16 vCPUs (AMD EPYC, Intel Xeon).", "HSE06 single point, 4 runs (177 atoms): 838 to 1,922 s each on 16 vCPUs (AMD EPYC, Intel Xeon)."]}